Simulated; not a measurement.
{"formula": "GdV2Al20", "space_group": "Fd-3m", "property": "surface energy and work function", "of": {"face": "(1 1 0)", "terminations": ["GdVAl5, with 5 Al at 1.38 Å beneath it as cut", "5 Al, with 2 Al at 0.99 Å beneath it as cut"]}, "method": {"name": "r²SCAN on a slab", "program": "dft", "known_error": "In our r²SCAN tests on four faces of Fe and Ni, work functions were 0.25 to 1.0 eV too low, and Fe's mean surface energy matched measurement; other magnets' are untested."}, "notes": ["The slab was started in the crystal's magnetic order, and no other was tried at the face.", "The surface stress is rough: in our test on one face of a metal, it went from 0.8 to 1.9 N/m with the mesh and the thickness.", "The moments are sizes, for each element's outermost atoms, however deep those lie. Each is within a sphere whose radius is about 0.4 of its atom's shortest bond, so a change in that bond at the face changes the value by that alone.", "The slab's two sides differ, so its energy and stress are their means, and any pair of numbers is in the order of the terminations.", "The slab is bare and stoichiometric. A learned potential (PET-OMat, with Tb for Gd) chose its cut and starting positions, from which r²SCAN relaxed it, with its middle held. A reconstruction may have been missed, and no other thickness was tried.", "The remaining notes are on the crystal's structure and ground state.", "r²SCAN can choose the wrong magnetic order in a metal."], "caution": "The crystal's structure or ground state is in some doubt; see the notes after the results.", "structure": {"origin_choice": 2, "cell": {"a": 14.405}, "sites": [["Gd", "8a", 0.125, 0.125, 0.125], ["V", "16d", 0.5, 0.5, 0.5], ["Al", "16c", 0, 0, 0], ["Al", "48f", 0.4869, 0.125, 0.125], ["Al", "96g", 0.0588, 0.0588, 0.3257]], "relaxed_in": "r²SCAN", "starting_structure": "a calculated one from the Open Quantum Materials Database", "slab": {"atoms": 184, "thickness_A": 20.4, "surface_cell": {"a": 10.19, "b": 14.41, "gamma": 90.0}}}, "values": {"mean_surface_energy_J_per_m2": 1.3, "work_function_eV": [4.14, 4.09], "mean_tensile_surface_stress_averaged_over_directions_N_per_m": 1.4, "outer_atoms_move_out_from_slab_middle_A": [{"Gd": -0.24, "Al": {"least": -0.38, "greatest": 0.38}, "V": -0.16}, {"Al": {"least": -0.12, "greatest": 0.06}}], "moment_within_spheres_of_topmost_atoms_μB": [{"Gd": 7.12}, {"Gd": 7.07}], "their_moment_within_spheres_in_the_crystal_μB": [{"Gd": 7.06}, {"Gd": 7.06}]}, "ground_state": {"method": "r²SCAN", "program": "dft", "energy_above_hull_meV_per_atom": 0, "magnetic_order": "antiferromagnetic", "kind_of_order_is_decided_in_this_method": false}, "notes_on_the_results": {"notes": ["The cut breaks 38.2 Al–Al (2.68 to 3.08 Å), 8.2 Gd–Al (3.12 to 3.19 Å) and 6.8 V–Al (2.55 to 2.78 Å) bonds per nm², for the two new faces together.", "Another cut of this face gives 1.32 J/m², as the mean of its two sides.", "Another cut of this face gives 1.3 J/m².", "The remaining notes are on the crystal's structure and ground state.", "The magnetic order is undecided, since the lowest states are too close to rank with confidence."]}, "run_times": {"this_property": ["The learned potential PET-OMat, first guess at the structure, which DFT may not use (92 atoms): 11 s on 4 vCPUs (AMD EPYC).", "The learned potential PET-OMat, screening and relaxations of candidate slabs, 5 runs: from 8 s (at most 96 atoms) to 4.4 min (at most 200 atoms, 4 faces) on 16 vCPUs, summing to 9.5 min.", "r²SCAN relaxation in a fixed cell, 5 runs (184 atoms, 12 k-points, spin-polarised, cell with vacuum): from 9.7 min to 15 min (both of those: 5 steps) on 32 vCPUs (Intel Xeon), summing to 65 min.", "r²SCAN relaxation in a fixed cell, 2 runs (92 atoms, 16 k-points, spin-polarised, cell with vacuum, 5 steps): 4.3 to 5.8 min each on 16 vCPUs.", "r²SCAN single point, 5 runs (184 atoms, 24 k-points, spin-polarised, cell with vacuum): 11 to 20 min each on 32 vCPUs (Intel Xeon), summing to 76 min.", "r²SCAN single point, 5 runs (92 atoms, spin-polarised): from 2.8 min (180 k-points) to 11 min (36 k-points, cell with vacuum) on 16 vCPUs, summing to 30 min.", "Together these used 89 vCPU-hours.", "These runs were for 7 cuts of its faces together."]}}